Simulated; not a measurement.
{"formula": "C8H12N2O3", "space_group": "P-1", "property": "effective masses", "method": {"name": "r²SCAN+rVV10 without spin–orbit coupling or phonons, as the bare bands' conductivity masses, averaged over each edge's carriers at 300 K", "program": "The DFT code and BoltzTraP2 26.3.1"}, "notes": ["A carrier's mass is the harmonic mean over directions.", "The distance to the next band is the least at one k-point, among the states within 0.1 eV of the edge.", "Values are capped at 50 mₑ. A heavier mass is only rough, and the interpolation's noise can make it far too light.", "Coordinates of k are in the reciprocal axes of the conventional cell.", "The remaining notes are on the crystal's structure and ground state.", "In a crystal of molecules, the gap in r²SCAN+rVV10 was typically 35 to 45% narrower than by G₀W₀ in our tests."], "values": {"electron_mass_mₑ": 8.3, "electron_masses_by_direction_mₑ": {"at 8° from a": 3.4, "at 8° from the normal to the ac plane": 19, "at 2° from c": "over 50"}, "electron_density_of_states_mass_mₑ": 8.3, "effective_density_of_conduction_states_at_300_K_per_cm3": 6e+20, "conduction_bottom_at": "zone-boundary point k = (0.5, −0.5, 0.5)", "distance_to_the_next_conduction_band_eV": 0.08, "hole_mass_mₑ": 8.4, "hole_masses_by_direction_mₑ": {"at 3° from a": 3.2, "at 9° from the normal to the ac plane": 26, "normal to the ab plane": "over 50"}, "hole_density_of_states_mass_mₑ": 9.4, "effective_density_of_valence_states_at_300_K_per_cm3": 7.2e+20, "valence_top_at": "zone-boundary point k = (0, 0.5, 0)", "distance_to_the_next_valence_band_eV": 0.26}, "structure": {"cell": {"a": 6.789, "b": 7.317, "c": 9.079, "alpha": 97.39, "beta": 93.5, "gamma": 109.06}, "sites": [["C", "2i", 0.1579, 0.2666, 0.0463], ["C", "2i", 0.1972, 0.4411, 0.1414], ["C", "2i", 0.1909, 0.2679, 0.8972], ["C", "2i", 0.2832, 0.8506, 0.3081], ["C", "2i", 0.2723, 0.6164, 0.0858], ["C", "2i", 0.2616, 0.4431, 0.8421], ["C", "2i", 0.3242, 0.0633, 0.3576], ["C", "2i", 0.2928, 0.4536, 0.6827], ["H", "2i", 0.101, 0.1304, 0.0903], ["H", "2i", 0.1633, 0.8192, 0.5703], ["H", "2i", 0.1705, 0.4447, 0.2574], ["H", "2i", 0.1633, 0.1344, 0.8193], ["H", "2i", 0.1726, 0.087, 0.3552], ["H", "2i", 0.2142, 0.8311, 0.7416], ["H", "2i", 0.1992, 0.5312, 0.6336], ["H", "2i", 0.2449, 0.3053, 0.6214], ["H", "2i", 0.3965, 0.1038, 0.4728], ["H", "2i", 0.3797, 0.91, 0.1017], ["H", "2i", 0.4226, 0.1539, 0.2861], ["H", "2i", 0.4567, 0.5304, 0.6697], ["O", "2i", 0.1352, 0.8735, 0.6675], ["O", "2i", 0.2151, 0.7263, 0.3885], ["O", "2i", 0.3705, 0.7833, 0.8888], ["N", "2i", 0.3029, 0.615, 0.9373], ["N", "2i", 0.3213, 0.8022, 0.1642]], "relaxed_in": "r²SCAN+rVV10", "starting_structure": "a measured one from the Crystallography Open Database"}, "ground_state": {"method": "r²SCAN+rVV10", "program": "dft", "energy_above_hull_meV_per_atom": 200, "magnetic_order": "none"}, "notes_on_the_results": {"notes": ["Electrons, whose edge lies at the zone-boundary point k = (0.5, −0.5, 0.5): 3.36 mₑ at 8° from a, 19.3 at 8° from the normal to the ac plane and 100 at 2° from c, with a harmonic mean of 8.35. Their density-of-states mass, with all bands and valleys, is 8.28 mₑ. At the edge's own wavevector, the next band lies 0.15 eV higher. Among the states within 0.1 eV of the edge, that vertical distance falls to about 0.08 eV.", "Holes, whose edge lies at the zone-boundary point k = (0, 0.5, 0): 3.20 mₑ at 3° from a, 25.8 at 9° from the normal to the ac plane and 170 normal to the ab plane, with a harmonic mean of 8.41. Their density-of-states mass, with all bands and valleys, is 9.42 mₑ. At the edge's own wavevector, the next band lies 0.63 eV lower. Among the states within 0.1 eV of the edge, that vertical distance falls to about 0.26 eV.", "The remaining notes are on the crystal's structure and ground state.", "Its volume ends 9% smaller and its cell's b ends 7% shorter than in the measured structure from which it began. The calculation leaves out thermal and zero-point expansion."], "on_the_method": {"known_error": "We have no test on crystals of molecules or on bands as narrow as its electrons' and holes', whose masses depend strongly on the functional, and whose real carriers often hop as small polarons."}}, "run_times": {"this_property": ["r²SCAN+rVV10 single point with band energies, 6 runs (50 atoms, 30 k-points): from 9 s (bands at 1 k-point) to 42 s (bands at 320 k-points) on 16 vCPUs (AMD EPYC), summing to 2.5 min.", "BoltzTraP2, band interpolation and Boltzmann transport (50 atoms, 4 bands, 372 irreducible k-points): 5 s on 4 vCPUs (AMD EPYC).", "Together these used 41 vCPU-minutes."]}}